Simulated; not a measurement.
{"defect": "a vacancy of O", "place": "2.6 Å into the amorphous SiO₂ from interface 1, the metal face, (0001), of Al₀.₂₅Ga₀.₇₅N under SiO₂", "stack": "SiO₂ on the polar faces of Al₀.₂₅Ga₀.₇₅N", "series": ["the O vacancy in a stack of SiO₂ on the polar faces of Al₀.₂₅Ga₀.₇₅N, by its depth at interface 1, the metal face, (0001), of Al₀.₂₅Ga₀.₇₅N under SiO₂"], "model": "The clean cell has 266 atoms and is 11.5 × 11.5 Å in the plane. It repeats 12 Å of Al₀.₂₅Ga₀.₇₅N and 13 Å of amorphous SiO₂, with no vacuum. In the plane the Al₀.₂₅Ga₀.₇₅N has r²SCAN's lattice constant of GaN (a = 3.184 Å). About a quarter of each plane's cations are Al, at random, but its band edges are an ordered alloy's. The film is one small, fully bonded network of about 2.3 g/cm³, which stands in for the glass. Interface 1 has nine Ga–O and three Al–O bonds to the film. Interface 2 has seven N–Si and four N–Ga bonds to the film, with four Ga atoms in the film beside it. Both faces' bonding was chosen by counting electrons, to fill every bond and to offset the crystal's polarisation. The cell has one threefold Al atom and three threefold O atoms. The cell began with the bonds of a model of SiO₂ on the polar faces of GaN. That is one of 48 networks that were annealed by switching bonds under a model of springs, with six H atoms on chosen sorts of site. The learned potential PET-MAD relaxed the lowest, and r²SCAN chose among eight for a low energy, a clean gap, a small field in the channel and a usual density. The cell was aged until 47 anneals and pushes with PET-MAD proposed nothing that r²SCAN put 0.01 eV lower. r²SCAN then relaxed its atoms and its period. A real interface has many local structures, and this is only one.", "method": "Plane-wave PAW DFT in our DFT code, with waves that fade out about a cutoff of 510 eV and end at 561, the one k-point (¼, ¼, ¼) and 0.01 eV of Gaussian smearing. The meta-GGA r²SCAN and the screened hybrid HSE06 each relaxed all the atoms, at a fixed lattice. The learned potential PET-MAD, which knows no charge, relaxed 48 starts near this site and proposed 12 forms. Rough neutral single points, and then the relaxed states' orbitals, suggested which charges could be stable with the Fermi level between about -1.0 and 5.3 eV on HSE06's scale below. No charge past ±4 was tried, nor past ±2 in a cell that differs from the clean one only by an O atom or an added H. r²SCAN relaxed the likeliest forms, and some that were built by rule, with the charge +2, +1 or 0. In each charge that it held, it also relaxed any new form among the lowest two that another learned potential found from those forms and 32 or more distortions. That search had two rounds, whose starts and forms are counted together, repeats included. The second had more and other distortions, and handed up to twice as many forms to r²SCAN. HSE06 relaxed the lowest of them and further starts, with the charge +2, +1 or 0. Each charge's lowest state was then solved again, in every functional, with a free spin and a search for lower electronic states. A charge counts only if it stays at the defect. Its periodic images are removed by this study's own solution of Komsa and Pasquarello's model, with a Gaussian charge and a fitted dipole between layers of calculated permittivity, lined up at the far atoms. As a check, HSE06 relaxed each state again in a cell of twice the area, without that search. A layer's band edges are calculated apart, in the same functional on a k-mesh, and lined up by the potential at its inner atoms. They are the bulk material's, and lack a thin layer's confinement, though a monolayer's are those of the lone sheet. A crystal's have r²SCAN's shift from spin–orbit coupling, which nothing else has, and a glass's lie in the tails of its bands. No energy has vibrations or temperature.", "known_errors": "Against 10 measured levels of dangling bonds at Si and SiC under SiO₂, HSE06 was 0.58 eV off on average (28% of the gap). That failed our check, as it did no better between like cases than predicting no change. On Si its +1/0 levels were on average 0.31 eV too low (28%), and its 0/−1 levels 0.13 eV too high (12%). On SiC those of a C adatom over a second-layer C, which may not be the measured centre, were 2.01 eV too high (62%). On the hollow site, which was tried afterwards, its +1/0 level was 0.43 eV too low (13%), and its 0/−1 level 0.92 eV too high (28%). Against 46 measured levels of main-group defects in bulk crystals, placed in the middle of such stacks' channels, HSE06 gave a value for 43, and was 0.13 eV off on average (7% of the gap). That missed our marks, but beat predicting no change between like cases. Against 24 measured levels of transition metals placed likewise, HSE06 was 0.18 eV off on average (13% of the gap). That passed our check. Against 9 measured levels in insulators, which are less surely assigned, HSE06 gave a value for 7, and was 0.54 eV off on average (8% of the insulator's calculated gap), mostly too low. That missed our marks, but beat predicting no change between like cases. Against 36 measured valence offsets at insulators, HSE06 was 0.73 eV off on average (36% of their size), mostly too low. That missed our marks, but beat predicting no change between like cases. HSE06's isotropic hyperfine couplings were a median of 22% from 9 measured ones. That missed our marks, but beat predicting no change between like cases. This stack's HSE06 barrier for holes from Al₀.₂₅Ga₀.₇₅N into amorphous SiO₂, at its (0001) face, is 2.27 eV (70%) under one laboratory's measurement. A 4×4 k-mesh moved r²SCAN's formation energies of seven defects by up to 0.03 eV (about 1%) in a stack on Si that is 12 Å wide, and a Si vacancy's by 0.18 eV (about 5%) in one of 11 Å. The search for forms had one round unless the method says two, and it can miss a lower one, above all in a glass. After one round, a harder search put some charge over 0.1 eV lower in r²SCAN in 18 of 70 random defects, by 0.55 eV on average (19% of those formation energies) and up to 1.3. After two, a third round did so in 8 of 50 others, by 0.47 eV on average (23% of those formation energies) and up to 1.0. A state with fewer than two unpaired electrons had our DFT code's light search for lower electronic states, and its standard one lowered none of 180 such states. In 139 defects, VASP's r²SCAN levels on the same structures differed by 0.02 eV on average (0.8% of the first layer's HSE06 gap).", "notes": ["The defect may have further levels in its own layer's wider gap, since a charge whose orbital lies in the bands of Al₀.₂₅Ga₀.₇₅N can't be kept on it here."], "conventions": "Edges, levels and orbitals count from each functional's own valence edge of Al₀.₂₅Ga₀.₇₅N, where that layer comes nearest to the defect. A formation energy has the Fermi level there, and exchanges atoms with O₂ molecules. Atoms keep their numbers in the clean stack. The near atoms' places count from the defect's centre, with z across the layers. Each is at its periodic image nearest that, so a bond may cross the cell's edge. An IAO charge is an atom's charge in our DFT code's intrinsic atomic orbitals. A distortion includes any shift of whole layers against each other, which so small a cell can exaggerate.", "the_site_in_the_clean_stack_in_HSE06": {"atoms": [{"atom": "O263", "bonds_angstrom": ["Si 1.601", "Si 1.614"], "bond_angles_degrees": [151.6], "iao_charge": -0.93}], "distances_between_its_neighbours_angstrom": [3.12]}, "band_edges_eV": {"HSE06": {"Al₀.₂₅Ga₀.₇₅N": {"valence": 0.0, "conduction": 3.72}, "amorphous SiO₂": {"valence": -1.01, "conduction": 6.47}}, "HISS": {"Al₀.₂₅Ga₀.₇₅N": {"valence": 0.0, "conduction": 4.6}, "amorphous SiO₂": {"valence": -1.26, "conduction": 7.28}}, "TASK": {"Al₀.₂₅Ga₀.₇₅N": {"valence": 0.0, "conduction": 3.68}, "amorphous SiO₂": {"valence": -0.9, "conduction": 7.59}}, "r²SCAN": {"Al₀.₂₅Ga₀.₇₅N": {"valence": 0.0, "conduction": 2.9}, "amorphous SiO₂": {"valence": -0.74, "conduction": 5.62}}, "G₀W₀ from HSE06, in the bulk crystal, on HSE06's scale, with no like correction to the defect's levels": {"known_error": "G₀W₀'s edges aren't shown to be better than the hybrids'. It has no vertex terms or vibrations, its gap of Si is 1.41 eV, or 26% over the 1.12 measured at room temperature, and a start from r²SCAN made seven crystals' gaps 6 to 15% narrower.", "Al₀.₂₅Ga₀.₇₅N": {"valence": -0.83, "conduction": 3.65}}}, "lowest held charges as the Fermi level rises through the gap of Al₀.₂₅Ga₀.₇₅N": {"HSE06": ["+2", "0"], "HISS": ["+2", "0"], "TASK": ["+2", "0"], "r²SCAN": ["+2", "0"]}, "charge_transition_levels": [{"charges": "+2/+1", "eV": {"HSE06": 1.84, "HISS": 2.2, "TASK": 1.58, "r²SCAN": 1.21}, "against Al₀.₂₅Ga₀.₇₅N": {"in the gap": ["HSE06", "HISS", "TASK", "r²SCAN"]}, "in_HSE06": {"both_charges_can_be_the_lowest": false, "note": "The two charges differ in their bonds, so the distortion and any relaxation energy include that rebonding, which may have a barrier.", "from the edges of Al₀.₂₅Ga₀.₇₅N, eV": {"over_valence": 1.84, "under_conduction": 1.87}, "from the edges of amorphous SiO₂, eV": {"over_valence": 2.85, "under_conduction": 4.62}, "eV in a cell of twice the area": 1.89}}, {"charges": "+2/0", "eV": {"HSE06": 1.36, "HISS": 1.76, "TASK": 1.08, "r²SCAN": 0.81}, "against Al₀.₂₅Ga₀.₇₅N": {"in the gap": ["HSE06", "HISS", "TASK", "r²SCAN"]}, "in_HSE06": {"both_charges_can_be_the_lowest": true, "note": "The two charges differ in their bonds, so the distortion and any relaxation energy include that rebonding, which may have a barrier.", "from the edges of Al₀.₂₅Ga₀.₇₅N, eV": {"over_valence": 1.36, "under_conduction": 2.36}, "from the edges of amorphous SiO₂, eV": {"over_valence": 2.36, "under_conduction": 5.11}, "eV in a cell of twice the area": 1.37}}, {"charges": "+1/0", "eV": {"HSE06": 0.87, "HISS": 1.33, "TASK": 0.59, "r²SCAN": 0.41}, "against Al₀.₂₅Ga₀.₇₅N": {"in the gap": ["HSE06", "HISS", "TASK", "r²SCAN"]}, "in_HSE06": {"both_charges_can_be_the_lowest": false, "mass_weighted_distortion_angstrom_root_u": 3.3, "from the edges of Al₀.₂₅Ga₀.₇₅N, eV": {"over_valence": 0.87, "under_conduction": 2.85}, "from the edges of amorphous SiO₂, eV": {"over_valence": 1.88, "under_conduction": 5.59}, "at the fixed atoms of charge +1": {"vertical_level_eV": 2.8, "relaxation_energy_eV": 1.93}, "at the fixed atoms of charge 0": {"vertical_level_eV": -0.27, "relaxation_energy_eV": 1.15}, "eV in a cell of twice the area": 0.85}}], "U = E(q+1) + E(q−1) − 2E(q), in eV, by q": {"+1": {"HSE06": -0.97, "HISS": -0.87, "TASK": -0.99, "r²SCAN": -0.81}}, "charge_states": [{"charge": "+2", "formation_energy_eV": {"HSE06": 2.19, "HISS": 1.71, "r²SCAN": 3.49}, "in_HSE06": {"net_spin_moment_mu_B": 0, "atoms": [{"atom": "Si178", "bonds_angstrom": {"O219": 1.541, "O154": 1.56, "O223": 1.566}, "bond_angles_degrees": [112.0, 119.7, 127.9], "iao_charge": 1.86, "iao_charge_in_the_clean_stack": 1.82}, {"atom": "Si181", "bonds_angstrom": {"O245": 1.579, "O265": 1.585, "O264": 1.643, "O231": 1.813}, "bond_angles_degrees": [83.7, 109.3, 112.0, 113.5, 115.8, 119.5], "iao_charge": 1.83, "iao_charge_in_the_clean_stack": 1.85}, {"atom": "Ga137", "bonds_angstrom": {"N124": 1.867, "N132": 1.891, "N121": 1.929}, "bond_angles_degrees": [111.6, 113.2, 122.1], "iao_charge": 0.99, "iao_charge_in_the_clean_stack": 0.98}, {"atom": "O151", "bonds_angstrom": {"Si191": 1.606, "Ga140": 1.907}, "bond_angles_degrees": [132.9], "iao_charge": -0.85, "iao_charge_in_the_clean_stack": -0.82}, {"atom": "Ga142", "bonds_angstrom": {"N135": 1.868, "N121": 1.883, "N126": 1.903}, "bond_angles_degrees": [117.3, 118.4, 118.5], "iao_charge": 0.98, "iao_charge_in_the_clean_stack": 0.99}, {"atom": "O154", "bonds_angstrom": {"Si178": 1.56, "Al144": 1.871}, "bond_angles_degrees": [150.5], "iao_charge": -0.87, "iao_charge_in_the_clean_stack": -0.86}, {"atom": "Ga150", "bonds_angstrom": {"N134": 1.891, "N129": 1.894, "N135": 1.904}, "bond_angles_degrees": [113.1, 114.1, 114.7], "iao_charge": 0.95, "iao_charge_in_the_clean_stack": 0.94}, {"atom": "O243", "bonds_angstrom": {"Si185": 1.686, "Si204": 1.688}, "bond_angles_degrees": [142.4], "iao_charge": -0.87, "iao_charge_in_the_clean_stack": -0.83}], "distances_across_the_defect_angstrom": {"Si178–Si181": 3.98}, "new_bonds_angstrom": {"Si181–O231": 1.81}, "broken_bonds_angstrom": {"Ga137–O151": 2.63, "Ga142–O154": 3.34, "Ga150–O243": 2.55}, "largest_move_of_a_host_atom_angstrom": {"within 5 Å": 1.04, "beyond": 0.43}, "included_correction_for_periodic_images_eV": 0.58, "near_atoms_angstrom": {"Si178": [-1.45, -1.05, -0.06], "O154": [-0.97, -0.48, -1.44], "O264": [0.07, 0.54, 2.19], "Si181": [1.43, 1.19, 1.53], "O265": [2.43, 0.26, 0.72], "O223": [-2.44, -0.39, 0.95], "O219": [-1.08, -2.49, 0.33], "O261": [1.96, 1.21, -1.56], "O245": [1.13, 2.57, 0.8], "Si204": [3.02, 0.28, -0.83], "Al144": [-0.36, -0.74, -3.18], "O241": [3.07, -1.21, -1.42], "Si191": [0.5, 3.73, -0.18], "Si197": [-0.14, -3.84, 0.18], "O151": [0.41, 3.48, -1.77], "N132": [0.11, 0.95, -3.89], "O231": [1.97, 1.31, 3.25], "O250": [0.8, -3.68, 1.5], "Ga137": [-1.12, 2.35, -3.59], "N126": [-2.05, -1.32, -3.88], "O243": [4.56, 0.95, -1.02], "Ga142": [-3.39, 0.01, -3.68], "N134": [3.24, 0.23, -3.98], "N121": [-2.93, 1.81, -3.98], "Ga140": [0.98, 4.48, -3.28], "N124": [-0.76, 4.12, -4.09], "Si185": [5.4, 2.41, -0.95], "Ga150": [4.99, 0.79, -3.53], "N135": [-5.16, -0.51, -3.95], "N129": [5.43, 2.55, -4.08]}}, "change of HSE06's formation energy in a cell of twice the area, eV": -0.01}, {"charge": "+1", "formation_energy_eV": {"HSE06": 4.04, "HISS": 3.91, "r²SCAN": 4.7}, "in_HSE06": {"net_spin_moment_mu_B": 1, "atoms": [{"atom": "Si178", "bonds_angstrom": {"O219": 1.567, "O154": 1.603, "O223": 1.606}, "bond_angles_degrees": [108.0, 112.5, 124.4], "iao_charge": 1.58, "iao_charge_in_the_clean_stack": 1.82}, {"atom": "Si181", "bonds_angstrom": {"O245": 1.58, "O264": 1.59, "O265": 1.598}, "bond_angles_degrees": [114.1, 116.2, 116.5], "iao_charge": 1.61, "iao_charge_in_the_clean_stack": 1.85}, {"atom": "Ga142", "bonds_angstrom": {"N135": 1.878, "N121": 1.889, "N126": 1.904}, "bond_angles_degrees": [115.3, 117.9, 118.4], "iao_charge": 0.99, "iao_charge_in_the_clean_stack": 0.99}, {"atom": "O154", "bonds_angstrom": {"Si178": 1.603, "Al144": 1.821}, "bond_angles_degrees": [150.0], "iao_charge": -0.89, "iao_charge_in_the_clean_stack": -0.86}, {"atom": "Ga150", "bonds_angstrom": {"N129": 1.888, "N134": 1.89, "N135": 1.898}, "bond_angles_degrees": [113.8, 114.8, 115.4], "iao_charge": 0.95, "iao_charge_in_the_clean_stack": 0.94}, {"atom": "O243", "bonds_angstrom": {"Si204": 1.669, "Si185": 1.673}, "bond_angles_degrees": [144.1], "iao_charge": -0.88, "iao_charge_in_the_clean_stack": -0.83}], "distances_across_the_defect_angstrom": {"Si178–Si181": 2.73}, "broken_bonds_angstrom": {"Ga142–O154": 3.16, "Ga150–O243": 2.71}, "largest_move_of_a_host_atom_angstrom": {"within 5 Å": 0.72, "beyond": 0.32}, "hirshfeld_spins": {"Si178": 0.3, "Si181": 0.29, "O154": 0.09, "O264": 0.07}, "hyperfine_couplings_MHz": [{"atom": "Si178", "isotope": "Si-29", "isotropic": -267.4, "principal_values": [-316.0, -243.5, -242.7]}, {"atom": "Si181", "isotope": "Si-29", "isotropic": -249.9, "principal_values": [-298.1, -226.0, -225.6]}, {"atom": "O264", "isotope": "O-17", "isotropic": -82.1, "principal_values": [-102.1, -72.3, -71.8]}, {"atom": "O154", "isotope": "O-17", "isotropic": -48.2, "principal_values": [-80.0, -32.4, -32.2]}], "localised_orbitals": [{"eV": -0.59, "spin": "up", "filling": 1.0, "share_on_the_near_atoms": 0.47, "largest_shares": {"Si178": 0.12, "Si181": 0.12, "H156": 0.09, "O154": 0.06}}, {"eV": 2.06, "spin": "down", "filling": 0.0, "share_on_the_near_atoms": 0.94, "largest_shares": {"Si178": 0.28, "Si181": 0.28, "O154": 0.09, "O264": 0.07}}], "included_correction_for_periodic_images_eV": 0.13, "near_atoms_angstrom": {"Si178": [-1.17, -0.75, 0.02], "Si181": [0.84, 0.83, 1.0], "O154": [-1.05, -0.36, -1.53], "O265": [2.28, 0.22, 0.64], "O219": [-0.75, -2.24, 0.3], "O245": [0.57, 2.32, 0.55], "O264": [0.27, 0.47, 2.44], "O223": [-2.43, -0.41, 0.95], "O261": [1.99, 1.26, -1.61], "Si204": [3.02, 0.3, -0.85], "Al144": [-0.38, -0.69, -3.19], "O241": [3.08, -1.18, -1.47], "Si191": [0.34, 3.7, -0.29], "Si197": [-0.09, -3.72, 0.18], "O151": [0.28, 3.46, -1.89], "N132": [0.12, 1.0, -3.92], "O250": [0.88, -3.73, 1.49], "N126": [-2.05, -1.29, -3.93], "O243": [4.55, 0.96, -0.91], "Ga142": [-3.38, 0.05, -3.64], "N134": [3.25, 0.26, -4.01], "N121": [-2.9, 1.85, -3.97], "Si185": [5.4, 2.4, -0.95], "Ga150": [5.01, 0.82, -3.58], "N135": [-5.15, -0.48, -3.96], "N129": [5.43, 2.58, -4.11]}}, "change of HSE06's formation energy in a cell of twice the area, eV": 0.04, "higher_forms_without_the_electronic_search": {"r²SCAN": [{"eV_higher": 0.5, "net_spin_moment_mu_B": 1, "new_bonds_angstrom": {"Si181–O231": 1.84}, "broken_bonds_angstrom": {"Ga142–O154": 3.16, "Ga150–O243": 2.73}}, {"eV_higher": 0.73, "net_spin_moment_mu_B": 1, "new_bonds_angstrom": {"Si181–O231": 1.89}, "broken_bonds_angstrom": {"Ga142–O154": 2.97, "Ga150–O243": 2.65}}, {"eV_higher": 0.85, "net_spin_moment_mu_B": 1, "broken_bonds_angstrom": {"Ga142–O154": 3.21}}, {"eV_higher": 1.29, "net_spin_moment_mu_B": 1, "broken_bonds_angstrom": {"Ga142–O154": 3.25}}]}}, {"charge": "0", "formation_energy_eV": {"HSE06": 4.91, "HISS": 5.24, "r²SCAN": 5.1}, "in_HSE06": {"net_spin_moment_mu_B": 0, "atoms": [{"atom": "Si178", "bonds_angstrom": {"O219": 1.61, "O154": 1.649, "O223": 1.659, "Si181": 2.368}, "bond_angles_degrees": [102.2, 104.5, 108.3, 108.8, 115.8, 117.4], "iao_charge": 1.39, "iao_charge_in_the_clean_stack": 1.82}, {"atom": "Si181", "bonds_angstrom": {"O264": 1.619, "O245": 1.628, "O265": 1.654, "Si178": 2.368}, "bond_angles_degrees": [97.3, 107.5, 108.9, 110.3, 112.9, 119.3], "iao_charge": 1.4, "iao_charge_in_the_clean_stack": 1.85}, {"atom": "Ga142", "bonds_angstrom": {"N135": 1.894, "N121": 1.896, "N126": 1.907}, "bond_angles_degrees": [114.0, 117.1, 117.7], "iao_charge": 1.0, "iao_charge_in_the_clean_stack": 0.99}, {"atom": "O154", "bonds_angstrom": {"Si178": 1.649, "Al144": 1.778}, "bond_angles_degrees": [142.2], "iao_charge": -0.92, "iao_charge_in_the_clean_stack": -0.86}], "distances_across_the_defect_angstrom": {"Si178–Si181": 2.37}, "new_bonds_angstrom": {"Si178–Si181": 2.37}, "broken_bonds_angstrom": {"Ga142–O154": 2.97}, "largest_move_of_a_host_atom_angstrom": {"within 5 Å": 0.6, "beyond": 0.24}, "localised_orbitals": [{"eV": 0.17, "spin": "both", "filling": 1.0, "share_on_the_near_atoms": 0.91, "largest_shares": {"Si181": 0.22, "Si178": 0.22, "O154": 0.12, "O265": 0.07}}], "included_correction_for_periodic_images_eV": 0.0, "near_atoms_angstrom": {"Si178": [-1.02, -0.65, 0.0], "Si181": [0.71, 0.69, 0.91], "O154": [-1.15, -0.31, -1.61], "O219": [-0.78, -2.24, 0.06], "O265": [2.29, 0.27, 0.62], "O245": [0.54, 2.27, 0.55], "O264": [0.35, 0.46, 2.47], "O223": [-2.38, -0.47, 0.93], "O261": [1.99, 1.29, -1.64], "Si204": [2.99, 0.31, -0.85], "Al144": [-0.4, -0.67, -3.18], "O241": [3.08, -1.16, -1.48], "Si191": [0.33, 3.62, -0.28], "Si197": [-0.13, -3.7, 0.13], "O151": [0.21, 3.41, -1.9], "O250": [0.83, -3.67, 1.47], "N132": [0.12, 1.0, -3.94], "N126": [-2.06, -1.3, -3.96], "Ga142": [-3.35, 0.05, -3.57], "N121": [-2.88, 1.85, -3.94], "N135": [-5.14, -0.46, -3.91]}}, "change of HSE06's formation energy in a cell of twice the area, eV": 0.01}], "to_add_to_HSE06's_formation_energies_eV": {"with O from amorphous SiO₂ that is in equilibrium with the element Si": -4.29}, "agreement_of_the_functionals": {"formation_energies_of_one_sign": "3 of 3"}, "run_times": ["r²SCAN relaxation in our DFT code, 18 runs (265 to 266 atoms): 43 to 480 s each on 16 vCPUs (AMD EPYC, Intel Xeon).", "search of the defect's forms with the learned potential PET-MAD, 2 runs (265 atoms): 230 to 459 s each on 16 vCPUs (AMD EPYC, Intel Xeon).", "r²SCAN single point with a search for lower states in our DFT code, 4 runs (265 to 266 atoms): 146 to 1,541 s each on 16 vCPUs (AMD EPYC, Intel Xeon).", "r²SCAN rough single points on the proposed forms in our DFT code, 4 runs (265 atoms): 96 to 187 s each on 16 vCPUs (AMD EPYC, AMD EPYC 9755, Intel Xeon).", "relaxations with a learned potential, and not DFT, 6 runs (265 atoms): 7 to 22 s each on one shared H100.", "HSE06 relaxation in our DFT code, 4 runs (266 to 531 atoms): 25 to 82 s each on one H100.", "HSE06 single point with a search for lower states in our DFT code (266 atoms): 35 s on one H200.", "HSE06 relaxation in our DFT code, 2 runs (265 atoms): 416 to 1,384 s each on 16 vCPUs (AMD EPYC, Intel Xeon).", "HSE06 relaxation in our DFT code (265 atoms): 531 s on 32 vCPUs (AMD EPYC).", "HSE06 single point with a search for lower states in our DFT code, 5 runs (265 atoms): 973 to 1,661 s each on 32 vCPUs (AMD EPYC, AMD EPYC 9755).", "HISS single point with a search for lower states in our DFT code, 3 runs (265 atoms): 649 to 978 s each on 32 vCPUs (AMD EPYC, Intel Xeon).", "HISS single point with a search for lower states in our DFT code (266 atoms): 73 s on one H100.", "TASK single point with a search for lower states in our DFT code, 4 runs (265 to 266 atoms): 122 to 410 s each on 16 vCPUs (AMD EPYC, AMD EPYC 9755, Intel Xeon 6975P-C).", "HSE06 relaxation in our DFT code (532 atoms): 41 s on one H200."]}